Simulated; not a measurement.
{"series": "Monolayers of SnS's type, with Ge and Te above, X and Te below", "what_changes": "the element X", "about": "These values are gathered from the members' own records, and the series may have further members that aren't given here. A pair of members is compared in the methods that have both. The methods disagree on it if two put it in opposite orders, each by more than any stated margin, and it's otherwise too close to tell if one is within that margin. Signs are counted likewise. A percentage is null where the mean size is within the margin. Agreement between methods doesn't show that they're right.", "quantities": [{"quantity": "the size of the polarisation along x, in pC/m", "methods_and_checks": ["Plane-wave PAW DFT in VASP, for free-standing layers with static nuclei, each in its method's own structure. Any values in HSE06 or the RPA are instead single points on the r²SCAN+rVV10 structures. Each layer's type of structure is assumed, and it may never have been made in that form. The layer has two puckered planes, in a rectangular cell of 4 atoms. Its polar shift is the metals' along x (armchair), against the chalcogens that they face across the layer. The barrier is the top of the path over the polar form, with that form's lattice held. A free lattice could instead turn its polar axis by way of the form with the shift along the diagonal, which lies far lower. Polarisations, energies and gaps weren't checked against measurements. r²SCAN+rVV10's polar displacements are 21% off those measured in bulk crystals."], "members": [{"member": "GeTe", "note": "In r²SCAN another form lies lower. In r²SCAN+rVV10, r²SCAN, PBEsol and LDA its energies are single points with 20×20 k-points, which is finer than in most cases. Its own record lists a doubt.", "r²SCAN+rVV10": 387.0, "r²SCAN": 407.0, "PBEsol": 255.0, "HSE06": 376.0}, {"member": "PbGeTe₂ (Ge and Te above, Pb and Te below)", "note": "In r²SCAN+rVV10 another form lies lower.", "r²SCAN+rVV10": 277.0, "r²SCAN": 295.0, "PBEsol": 221.0, "HSE06": 272.0}, {"member": "SnGeTe₂ (Ge and Te above, Sn and Te below)", "note": "In r²SCAN another form lies lower. In r²SCAN+rVV10, r²SCAN, PBEsol and LDA its energies are single points with 20×20 k-points, which is finer than in most cases.", "r²SCAN+rVV10": 335.0, "r²SCAN": 360.0, "PBEsol": 233.0, "HSE06": 327.0}], "agreement": {"margin": 2.0, "all methods": {"on_each_member's_sign": {"agree": 3, "disagree": 0}, "on_each_pair's_order": {"agree": 3, "disagree": 0}}, "r²SCAN against r²SCAN+rVV10": {"on_each_member's_sign": {"agree": 3, "disagree": 0}, "on_each_pair's_order": {"agree": 3, "disagree": 0}, "mean_difference": 21.0, "mean_absolute_difference_as_percent_of_the_mean_size": 6.3, "mean_absolute_difference_in_changes_between_members_as_percent_of_their_mean_size": 6.4}, "PBEsol against r²SCAN+rVV10": {"on_each_member's_sign": {"agree": 3, "disagree": 0}, "on_each_pair's_order": {"agree": 3, "disagree": 0}, "mean_difference": -96.7, "mean_absolute_difference_as_percent_of_the_mean_size": 29.0, "mean_absolute_difference_in_changes_between_members_as_percent_of_their_mean_size": 69.1}, "HSE06 against r²SCAN+rVV10": {"on_each_member's_sign": {"agree": 3, "disagree": 0}, "on_each_pair's_order": {"agree": 3, "disagree": 0}, "mean_difference": -8.0, "mean_absolute_difference_as_percent_of_the_mean_size": 2.4, "mean_absolute_difference_in_changes_between_members_as_percent_of_their_mean_size": 5.5}}}, {"quantity": "the barrier to uniform reversal with the lattice held, in meV per cell"}, {"quantity": "the energy with no polar shift over the polar form's, on that form's lattice, in meV per cell", "methods_and_checks": ["Plane-wave PAW DFT in VASP, for free-standing layers with static nuclei, each in its method's own structure. Any values in HSE06 or the RPA are instead single points on the r²SCAN+rVV10 structures. Each layer's type of structure is assumed, and it may never have been made in that form. The layer has two puckered planes, in a rectangular cell of 4 atoms. Its polar shift is the metals' along x (armchair), against the chalcogens that they face across the layer. The barrier is the top of the path over the polar form, with that form's lattice held. A free lattice could instead turn its polar axis by way of the form with the shift along the diagonal, which lies far lower. Polarisations, energies and gaps weren't checked against measurements. r²SCAN+rVV10's polar displacements are 21% off those measured in bulk crystals."], "members": [{"member": "GeTe", "note": "In r²SCAN another form lies lower. In r²SCAN+rVV10, r²SCAN, PBEsol and LDA its energies are single points with 20×20 k-points, which is finer than in most cases. Its own record lists a doubt.", "r²SCAN+rVV10": 115.08, "r²SCAN": 177.09, "PBEsol": 10.27, "HSE06": 121.49}, {"member": "PbGeTe₂ (Ge and Te above, Pb and Te below)", "note": "In r²SCAN+rVV10 another form lies lower.", "r²SCAN+rVV10": 151.7, "r²SCAN": 191.68, "PBEsol": 57.13, "HSE06": 150.58}, {"member": "SnGeTe₂ (Ge and Te above, Sn and Te below)", "note": "In r²SCAN another form lies lower. In r²SCAN+rVV10, r²SCAN, PBEsol and LDA its energies are single points with 20×20 k-points, which is finer than in most cases.", "r²SCAN+rVV10": 127.98, "r²SCAN": 188.77, "PBEsol": 25.06, "HSE06": 130.16}], "agreement": {"margin": 0.5, "all methods": {"on_each_member's_sign": {"agree": 3, "disagree": 0}, "on_each_pair's_order": {"agree": 3, "disagree": 0}}, "r²SCAN against r²SCAN+rVV10": {"on_each_member's_sign": {"agree": 3, "disagree": 0}, "on_each_pair's_order": {"agree": 3, "disagree": 0}, "mean_difference": 54.3, "mean_absolute_difference_as_percent_of_the_mean_size": 41.2, "mean_absolute_difference_in_changes_between_members_as_percent_of_their_mean_size": 60.2}, "PBEsol against r²SCAN+rVV10": {"on_each_member's_sign": {"agree": 3, "disagree": 0}, "on_each_pair's_order": {"agree": 3, "disagree": 0}, "mean_difference": -101.0, "mean_absolute_difference_as_percent_of_the_mean_size": 76.6, "mean_absolute_difference_in_changes_between_members_as_percent_of_their_mean_size": 28.0}, "HSE06 against r²SCAN+rVV10": {"on_each_member's_sign": {"agree": 3, "disagree": 0}, "on_each_pair's_order": {"agree": 3, "disagree": 0}, "mean_difference": 2.49, "mean_absolute_difference_as_percent_of_the_mean_size": 2.5, "mean_absolute_difference_in_changes_between_members_as_percent_of_their_mean_size": 20.6}}}, {"quantity": "the polar shift along x, in Å", "methods_and_checks": ["Plane-wave PAW DFT in VASP, for free-standing layers with static nuclei, each in its method's own structure. Any values in HSE06 or the RPA are instead single points on the r²SCAN+rVV10 structures. Each layer's type of structure is assumed, and it may never have been made in that form. The layer has two puckered planes, in a rectangular cell of 4 atoms. Its polar shift is the metals' along x (armchair), against the chalcogens that they face across the layer. The barrier is the top of the path over the polar form, with that form's lattice held. A free lattice could instead turn its polar axis by way of the form with the shift along the diagonal, which lies far lower. Polarisations, energies and gaps weren't checked against measurements. r²SCAN+rVV10's polar displacements are 21% off those measured in bulk crystals."], "members": [{"member": "GeTe", "note": "In r²SCAN another form lies lower. In r²SCAN+rVV10, r²SCAN, PBEsol and LDA its energies are single points with 20×20 k-points, which is finer than in most cases. Its own record lists a doubt.", "r²SCAN+rVV10": 0.343, "r²SCAN": 0.393, "PBEsol": 0.183}, {"member": "PbGeTe₂ (Ge and Te above, Pb and Te below)", "note": "In r²SCAN+rVV10 another form lies lower.", "r²SCAN+rVV10": 0.332, "r²SCAN": 0.37, "PBEsol": 0.241}, {"member": "SnGeTe₂ (Ge and Te above, Sn and Te below)", "note": "In r²SCAN another form lies lower. In r²SCAN+rVV10, r²SCAN, PBEsol and LDA its energies are single points with 20×20 k-points, which is finer than in most cases.", "r²SCAN+rVV10": 0.349, "r²SCAN": 0.404, "PBEsol": 0.21}], "agreement": {"margin": 0.01, "all methods": {"on_each_member's_sign": {"agree": 3, "disagree": 0}, "on_each_pair's_order": {"agree": 0, "disagree": 2, "too_close_to_tell": 1}}, "r²SCAN against r²SCAN+rVV10": {"on_each_member's_sign": {"agree": 3, "disagree": 0}, "on_each_pair's_order": {"agree": 2, "disagree": 0, "too_close_to_tell": 1}, "mean_difference": 0.0477, "mean_absolute_difference_as_percent_of_the_mean_size": 14.0, "mean_absolute_difference_in_changes_between_members_as_percent_of_their_mean_size": 100.0}, "PBEsol against r²SCAN+rVV10": {"on_each_member's_sign": {"agree": 3, "disagree": 0}, "on_each_pair's_order": {"agree": 0, "disagree": 2, "too_close_to_tell": 1}, "mean_difference": -0.13, "mean_absolute_difference_as_percent_of_the_mean_size": 38.1, "mean_absolute_difference_in_changes_between_members_as_percent_of_their_mean_size": 405.9}}}, {"quantity": "the gap, in eV", "methods_and_checks": ["Plane-wave PAW DFT in VASP, for free-standing layers with static nuclei, each in its method's own structure. Any values in HSE06 or the RPA are instead single points on the r²SCAN+rVV10 structures. Each layer's type of structure is assumed, and it may never have been made in that form. The layer has two puckered planes, in a rectangular cell of 4 atoms. Its polar shift is the metals' along x (armchair), against the chalcogens that they face across the layer. The barrier is the top of the path over the polar form, with that form's lattice held. A free lattice could instead turn its polar axis by way of the form with the shift along the diagonal, which lies far lower. Polarisations, energies and gaps weren't checked against measurements. r²SCAN+rVV10's polar displacements are 21% off those measured in bulk crystals."], "members": [{"member": "GeTe", "note": "In r²SCAN another form lies lower. In r²SCAN+rVV10, r²SCAN, PBEsol and LDA its energies are single points with 20×20 k-points, which is finer than in most cases. Its own record lists a doubt.", "r²SCAN+rVV10": 0.93, "r²SCAN": 1.036, "PBEsol": 0.634, "PBEsol with spin–orbit coupling": 0.582, "HSE06": 1.182}, {"member": "PbGeTe₂ (Ge and Te above, Pb and Te below)", "note": "In r²SCAN+rVV10 another form lies lower.", "r²SCAN+rVV10": 1.229, "r²SCAN": 1.271, "PBEsol": 0.995, "HSE06": 1.402}, {"member": "SnGeTe₂ (Ge and Te above, Sn and Te below)", "note": "In r²SCAN another form lies lower. In r²SCAN+rVV10, r²SCAN, PBEsol and LDA its energies are single points with 20×20 k-points, which is finer than in most cases.", "r²SCAN+rVV10": 0.977, "r²SCAN": 1.068, "PBEsol": 0.678, "PBEsol with spin–orbit coupling": 0.594, "HSE06": 1.175}], "agreement": {"margin": 0.02, "all methods": {"on_each_member's_sign": {"agree": 3, "disagree": 0}, "on_each_pair's_order": {"agree": 2, "disagree": 0, "too_close_to_tell": 1}}, "r²SCAN against r²SCAN+rVV10": {"on_each_member's_sign": {"agree": 3, "disagree": 0}, "on_each_pair's_order": {"agree": 3, "disagree": 0}, "mean_difference": 0.0797, "mean_absolute_difference_as_percent_of_the_mean_size": 7.6, "mean_absolute_difference_in_changes_between_members_as_percent_of_their_mean_size": 21.4}, "PBEsol against r²SCAN+rVV10": {"on_each_member's_sign": {"agree": 3, "disagree": 0}, "on_each_pair's_order": {"agree": 3, "disagree": 0}, "mean_difference": -0.276, "mean_absolute_difference_as_percent_of_the_mean_size": 26.4, "mean_absolute_difference_in_changes_between_members_as_percent_of_their_mean_size": 21.7}, "HSE06 against r²SCAN+rVV10": {"on_each_member's_sign": {"agree": 3, "disagree": 0}, "on_each_pair's_order": {"agree": 2, "disagree": 0, "too_close_to_tell": 1}, "mean_difference": 0.208, "mean_absolute_difference_as_percent_of_the_mean_size": 19.9, "mean_absolute_difference_in_changes_between_members_as_percent_of_their_mean_size": 26.4}, "PBEsol with spin–orbit coupling against r²SCAN+rVV10": {"on_each_member's_sign": {"agree": 2, "disagree": 0}, "on_each_pair's_order": {"agree": 0, "disagree": 0, "too_close_to_tell": 1}, "mean_difference": -0.366, "mean_absolute_difference_as_percent_of_the_mean_size": 38.3, "mean_absolute_difference_in_changes_between_members_as_percent_of_their_mean_size": 74.5}}}]}